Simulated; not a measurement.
{"formula": "BaMg2MnSe4", "space_group": "Cmcm", "property": "relaxed structure and formation energy", "method": {"name": "r²SCAN+rVV10", "program": "dft"}, "notes": ["A learned potential took the relaxation's first steps, and DFT finished it. No distortion of lower symmetry was looked for, except any that an order of spins or orbitals brings, so the crystal may be unstable against one.", "The hull is built from a list of measured and predicted phases of these elements, in the same method. Most of those were relaxed by a learned potential and then loosely by DFT, which in a few left the potential's cell as it was.", "In our tests the cohesive energies of 22 transition metals missed by 0.4 eV per atom on average, and a compound carries its elements' errors in proportion.", "A label such as Se1 counts that element's sites, in the structure's order.", "Our list of phases has no other structure of this formula, so none was compared.", "Its gap is called direct or indirect in the zone of the magnetic cell, which is twice as large as the crystal's primitive cell and folds its bands.", "Without a U, the gap in r²SCAN+rVV10 of a compound with moments on an open d shell can be several times too narrow.", "r²SCAN+rVV10 can choose the wrong magnetic order, or give one to a crystal that really has none."], "values": {"formation_energy_eV_per_atom": -1.498, "energy_above_hull_meV_per_atom": 83, "cohesive_energy_eV_per_atom": 4.01, "band_gap_eV": 1.91, "gap_is_direct": false, "least_direct_gap_eV": 1.96, "density_g_per_cm3": 4.74, "volume_Å3_per_atom": 24.4, "magnetic_order": "antiferromagnetic", "kind_of_order_is_decided_in_this_method": true, "net_moment_μB_per_formula_unit": 0.0, "dimensions_of_bonding": 3, "is_polar": false, "nearest_neighbours_Å": {"Mn–Se": 2.44, "Mg–Se": 2.69, "Ba–Se": 3.2}, "neighbours": {"Ba": "8 Se (2 at 3.20, 4 at 3.29 and 2 at 3.85 Å) and 3 Mn (2 at 3.69 and 1 at 3.82 Å) [1 more Se at 4.43 Å]", "Mg": "6 Se at 2.69 to 2.93 Å [MgSe₆ octahedron, angles 81 to 100°]", "Mn": "4 Se (2 at 2.44 and 2 at 2.45 Å) [MnSe₄ tetrahedron]", "Se1": "4 Mg at 2.77 Å and 2 Ba at 3.85 Å", "Se2": "2 Mn at 2.45 Å (113° apart), 2 Mg at 2.93 Å and 2 Ba at 3.20 Å", "Se3": "1 Mn at 2.44 Å, 3 Mg (1 at 2.69 and 2 at 2.87 Å) and 2 Ba at 3.29 Å"}, "shortest_distances_of_other_pairs_Å": {"Mg–Mn": 3.47, "Mg–Mg": 3.72}, "lowest_mixture_of_other_formulas": [{"formula": "MgSe", "space_group": "Fm-3m", "share_of_atoms": 0.5, "formation_energy_eV_per_atom": -1.473, "structure_is_from": "the Materials Project"}, {"formula": "Ba2MnSe3", "space_group": "Pnma", "share_of_atoms": 0.375, "formation_energy_eV_per_atom": -1.942, "structure_is_from": "the Materials Project"}, {"formula": "MnSe", "space_group": "P6_3/mmc", "share_of_atoms": 0.125, "formation_energy_eV_per_atom": -0.93, "structure_is_from": "the Materials Project"}], "energy_above_that_mixture_meV_per_atom": 83}, "structure": {"cell": {"a": 4.092, "b": 13.781, "c": 13.846}, "sites": [["Ba", "4c", 0, 0.1216, 0.25], ["Mg", "8f", 0, 0.3746, 0.0499], ["Mn", "4c", 0, 0.8447, 0.25], ["Se", "4a", 0, 0, 0], ["Se", "4c", 0, 0.4431, 0.25], ["Se", "8f", 0, 0.2594, 0.607]], "relaxed_in": "r²SCAN+rVV10", "before_relaxation": {"source": "a calculated one from the Alexandria database", "space_group": "Cmcm", "cell": {"a": 4.149, "b": 13.937, "c": 13.931}, "sites": [["Ba", "4c", 0, 0.1209, 0.25], ["Mg", "8f", 0, 0.3753, 0.0517], ["Mn", "4c", 0, 0.843, 0.25], ["Se", "4a", 0, 0, 0], ["Se", "4c", 0, 0.4424, 0.25], ["Se", "8f", 0, 0.259, 0.6065]]}}, "notes_on_the_results": {"notes": ["Through its 8 Se, Ba shares faces with 2 Ba, edges with 10 Mg and 3 Mn, and corners with 2 Ba, 4 Mg and 2 Mn. Through its 6 Se, Mg shares edges with 5 Ba, 5 Mg and 2 Mn, and corners with 2 Ba, 3 Mg (Mg–Se–Mg 142 to 180°) and 1 Mn. Through its 4 Se, Mn shares edges with 3 Ba and 4 Mg, and corners with 2 Ba, 2 Mg and 2 Mn (Mn–Se–Mn 113°).", "The formation energy is relative to bcc Ba, hcp Mg, antiferromagnetic δ-Mn (lower in r²SCAN+rVV10 than its usual form) and trigonal Se."], "on_the_method": {"known_error": "On compounds with a large volume per atom in our tests, it missed measured formation enthalpies by 0.06 eV per atom and volumes by 1.7% on average. Its competing phases and elements may have used any of our builds. Put on one zero, their energies agreed within 0.13 meV per atom in nine of ten, but about one magnetic run in fifty ended in another state."}}, "run_times": {"relaxation_and_ground_state": ["The learned potential PET-OMat, first guess at the structure, which DFT may not use (16 atoms): 8 s on 4 vCPUs (AMD EPYC).", "r²SCAN+rVV10 single point, 3 runs (16 atoms, 24 k-points, spin-polarised): from 22 s to 27 s (both of those: light settings) on 4 vCPUs (AMD EPYC), summing to 76 s.", "r²SCAN+rVV10 single point, 8 runs (spin-polarised): from 10 s (32 atoms, 12 k-points, light settings) to 30 s (32 atoms, 48 k-points) on 16 vCPUs (AMD EPYC), summing to 2.0 min.", "r²SCAN+rVV10 relaxation, 2 runs (spin-polarised, 5 steps): 11 s (16 atoms, 24 k-points) and 34 s (32 atoms, 12 k-points) on 16 vCPUs (AMD EPYC).", "r²SCAN+rVV10 single point with band energies, 2 runs (32 atoms, 48 k-points, spin-polarised): 44 s (bands at 14 k-points) and 1.8 min (bands at 81 k-points) on 16 vCPUs (AMD EPYC).", "Together these used 91 vCPU-minutes."]}}